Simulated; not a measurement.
{"formula": "C12H10Cl2N4Zn", "space_group": "C2/c", "property": "Bader charges", "method": {"name": "r²SCAN+rVV10, with Bader's analysis of the density", "program": "our DFT code", "known_error": "In our tests on over 100 crystals, our DFT code's and VASP's mean charges of an element differed by 0.01 e in the median, and by about 0.3 e at most, in perchlorates, where our DFT code's match a calculation with all the electrons."}, "notes": ["Sites are numbered by element in the order of the structure's list, and are given only where an element's atoms differ by 0.05 e or more.", "A Bader charge is not an oxidation state: in a salt it's usually smaller, and in an alloy it also counts how the atoms share the space.", "Our own script averages the atoms' charges, and gives any maximum of the density on a bond between two like atoms of a non-metal or metalloid to those atoms.", "The remaining notes are on the crystal's structure and ground state.", "The gap in r²SCAN+rVV10 is typically 20 to 30% too narrow, by our tests."], "values": {"mean_charges_e": {"Zn": 1.21, "C": 0.36, "N": -1.36, "H": 0.13, "Cl": -0.71}, "charges_of_unlike_sites_e": {"C1": 0.44, "C2": 0.33, "C3": 1.07, "C4": 0.33, "C5": 0.0, "C6": 0.0, "H1": 0.12, "H2": 0.14, "H3": 0.18, "H4": 0.11, "H5": 0.1}, "mean_basin_volumes_Å3": {"Zn": 12.3, "C": 10.3, "N": 13.2, "H": 5.7, "Cl": 36.2}}, "structure": {"cell": {"a": 12.773, "b": 6.321, "c": 16.175, "beta": 91.95}, "sites": [["Zn", "4e", 0, 0.0294, 0.25], ["C", "8f", 0.01, 0.1688, 0.4242], ["C", "8f", 0.0619, 0.2962, 0.4795], ["C", "8f", 0.1143, 0.3638, 0.3533], ["C", "8f", 0.1915, 0.4143, 0.9666], ["C", "8f", 0.2121, 0.2383, 0.9182], ["C", "8f", 0.2291, 0.4267, 0.0482], ["N", "8f", 0.0439, 0.2109, 0.3461], ["N", "8f", 0.1277, 0.4203, 0.4338], ["H", "8f", 0.0503, 0.0536, 0.0661], ["H", "8f", 0.0579, 0.3124, 0.5456], ["H", "8f", 0.1573, 0.4332, 0.3039], ["H", "8f", 0.1815, 0.2272, 0.8549], ["H", "8f", 0.2135, 0.4356, 0.5858], ["Cl", "8f", 0.1281, 0.1754, 0.7006]], "relaxed_in": "r²SCAN+rVV10", "starting_structure": "a measured one from the Crystallography Open Database"}, "ground_state": {"method": "r²SCAN+rVV10", "program": "our DFT code", "energy_above_hull_meV_per_atom": 210, "magnetic_order": "none"}, "notes_on_the_results": {"notes": ["The basins leave out 2% of the cell, where the density is under 0.001 electrons per bohr³.", "The remaining notes are on the crystal's structure and ground state.", "Its volume ends 5% smaller than in the measured structure from which it began. The calculation leaves out thermal and zero-point expansion."]}, "run_times": {"this_property": ["Our DFT code, r²SCAN+rVV10 single point with Bader charges (58 atoms, 72 k-points): 49 s on 16 vCPUs (AMD EPYC)."]}}